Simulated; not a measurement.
{"formula": "Tl2Ba2CaCu2O8", "space_group": "I4/mmm", "property": "sound speeds, the Debye temperature, and rough estimates of the thermal conductivity", "method": {"name": "Christoffel's equation for sound, starting from the crystal as relaxed in revPBE+D3", "program": "dft", "run_in": "revPBE+D3", "by_quantity": ["Debye temperature, longitudinal speed of sound, transverse speed of sound: revPBE+D3, from the elastic constants"], "in_general": "The elastic constants, from strained cells in the ground state's own method, give the speeds and the Debye temperature. Cahill's model gives the conductivity of a glass, and Slack's formula a rough one for the crystal, with no scattering calculated and the anharmonicity guessed from Poisson's ratio. In our test on 51 measured crystals, with r²SCAN's elastic constants, Slack's was typically off by a factor of 2.6, either way. The ground state's own program gives the stresses. Our own scripts fit the elastic constants to them, and apply the published formulas."}, "values": {"longitudinal_sound_speed_of_a_polycrystal_in_km/s": 4.48, "shear_sound_speed_of_a_polycrystal_in_km/s": 2.52, "Debye_mean_of_the_sound_speeds_in_km/s": 2.79, "highest_sound_speed_in_any_direction_in_km/s": 4.84, "lowest_sound_speed_in_any_direction_in_km/s": 2.29, "acoustic_impedance_of_a_polycrystal_in_MRayl": 32.7, "Debye_temperature_from_the_elastic_constants_in_K": 338, "least_lattice_thermal_conductivity_at_300_K_by_Cahill's_model_in_W/(m_K)": 0.81, "lattice_thermal_conductivity_at_300_K_by_Slack's_formula_in_W/(m_K)": null}, "structure": {"cell": {"a": 3.857, "c": 29.972}, "sites": [["Tl", "4e", 0, 0, 0.2882], ["Ba", "4e", 0, 0, 0.1166], ["Ca", "2a", 0, 0, 0], ["Cu", "4e", 0, 0, 0.4512], ["O", "4e", 0, 0, 0.2187], ["O", "4e", 0, 0, 0.3559], ["O", "8g", 0, 0.5, 0.0517]], "relaxed_in": "revPBE+D3", "starting_structure": "a calculated one from the Materials Project"}, "notes_on_the_results": {"notes": ["Sound, from the elastic constants by the DFT code's revPBE+D3: in a polycrystal 4.48 km/s lengthwise and 2.52 in shear, from a bulk modulus of 85.0 GPa, a shear modulus of 46.2 GPa and a density of 7.29 g/cm³. Its acoustic impedance is 32.7 MRayl.", "The three waves' speeds in km/s are 4.71, 2.85 and 2.29 along a; 4.26, 2.29 and 2.29 along c. Over all directions they range from 2.29 to 4.84.", "Debye temperature: 338 K, from a mean speed of 2.79 km/s, which is over the single crystal's directions and weights the slowest waves most.", "Cahill's model gives 0.81 W/(m K) at 300 K for the conductivity that its lattice would have as a glass, which is roughly the least that it could have.", "In revPBE+D3 it is a metal, whose electrons carry and scatter heat, so Slack's estimate is left out."]}, "run_times": {"this_calculation": ["revPBE+D3 relaxation in a fixed cell for the elastic constants, 4 runs (15 atoms, 18×18×18 k-mesh): from 5.7 min (7 steps) to 18 min (8 steps) on 16 vCPUs, summing to 47 min."]}}